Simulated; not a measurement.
{"formula": "C8H10Cu2F4N4O2", "space_group": "P2_1/c", "property": "refractive index and optical absorption", "method": {"name": "r²SCAN+rVV10 by independent particles, moved to HSE06's gap, without excitons, local fields, phonons or spin–orbit coupling", "program": "dft", "known_error": "We have no test on magnets, and in our tests on 54 other crystals with direct gaps over 1.2 eV, it missed the refractive index measured below the gap by 3% on average."}, "notes": ["The onsets share the error of HSE06's gap. In our tests on nine magnetic oxides of copper, HSE06's gap was always wider than the measured one, by 1.4 eV on average.", "The remaining notes are on the crystal's structure and ground state.", "r²SCAN binds monovalent Cu in oxides too weakly against divalent Cu and the metal, by about 0.1 eV for each Cu atom in our test against measurement. So it makes Cu₂O unstable against CuO and Cu, though the real one is stable.", "Without a U, the gap in r²SCAN+rVV10 of a compound with moments on an open d shell can be several times too narrow.", "r²SCAN+rVV10 can choose the wrong magnetic order, or give one to a crystal that really has none."], "caution": "Some of these results are doubtful; see the notes after them.", "structure": {"cell": {"a": 7.935, "b": 7.521, "c": 10.134, "beta": 116.3}, "sites": [["Cu", "4e", 0.1141, 0.0986, 0.4183], ["C", "4e", 0.2826, 0.5617, 0.6827], ["C", "4e", 0.3912, 0.1149, 0.7297], ["C", "4e", 0.4312, 0.6099, 0.653], ["C", "4e", 0.4856, 0.524, 0.9247], ["O", "4e", 0.1053, 0.6287, 0.2725], ["N", "4e", 0.3112, 0.5168, 0.8183], ["N", "4e", 0.3639, 0.072, 0.5935], ["H", "4e", 0.0777, 0.7209, 0.3308], ["H", "4e", 0.1263, 0.5149, 0.3284], ["H", "4e", 0.1386, 0.5599, 0.5982], ["H", "4e", 0.2677, 0.1539, 0.7421], ["H", "4e", 0.4089, 0.642, 0.5424], ["F", "4e", 0.0381, 0.6427, 0.9315], ["F", "4e", 0.1714, 0.1557, 0.9183]], "relaxed_in": "r²SCAN+rVV10", "starting_structure": "a measured one from the Crystallography Open Database"}, "values": {"refractive_index_at_long_wavelengths": 1.72, "electronic_permittivity": 2.95, "refractive_index_at_589_nm": 1.75, "refractive_index_at_589_nm_by_polarisation": {"along b": 1.58, "at 10° from a": 1.8, "at 37° from c": 1.87}, "birefringence_at_long_wavelengths": 0.258, "birefringence_at_589_nm": 0.282, "abbe_number": 26, "onset_of_direct_absorption_at_1_per_μm_eV": 3.47, "onset_above_band_gap_eV": 0.01, "onset_of_direct_absorption_at_10_per_μm_eV": 5.57, "direct_absorption_at_589_nm_per_μm": 0, "efficiency_of_an_ideal_solar_cell_0.5_μm_thick_by_direct_absorption_percent": 1.4}, "ground_state": {"method": "r²SCAN+rVV10", "program": "dft", "energy_above_hull_meV_per_atom": 200, "magnetic_order": "antiferromagnetic"}, "notes_on_the_results": {"notes": ["Every transition is moved up by 2.09 eV, which makes the least direct gap 3.47 eV, as in HSE06. That is also its band gap, to within 0.02 eV.", "The transition across r²SCAN+rVV10's least direct gap, at Γ, is weak: its Kane energy 2|p|²/m is 0.04 eV, as a mean over polarisations. The first transition at that point whose mean Kane energy is 1 eV or more lies 2.68 eV higher.", "Some polarisation reaches 1 per μm at 3.47 eV, and at 3.63 eV all of them do, a spread of 0.16 eV. The first polarisation lies at 7° from a and the last at 12° from c, 82° apart.", "Up to 10 eV, the mean ε₂, smoothed by 0.1 eV, has 5 peaks, of which the lowest in energy and the most prominent are 0.48 at 3.6 eV, 5.6 at 6.1 eV, 4.6 at 7.1 eV and 1.1 at 9.6 eV.", "The shift exceeds the gap that it corrects, so the strength of the absorption near the edge is uncertain. Where that absorption is strong, the index is uncertain too, even at long wavelengths. In a magnet one shift for all transitions is crude, and those within an ion's own shell, which colour many such crystals, are missing. Local fields would lower the index and the absorption most for light polarised perpendicular to its chains.", "The remaining notes are on the crystal's structure and ground state.", "Its volume ends 5% smaller than in the measured structure from which it began. The calculation leaves out thermal and zero-point expansion."]}, "run_times": {"this_property": ["HSE06 single point with band energies (60 atoms, 18 k-points, bands at 6 k-points, spin-polarised): 77 s on 32 vCPUs (AMD EPYC).", "r²SCAN+rVV10 single point with independent-particle optics (60 atoms, 72 k-points, 36-point k-mesh for the optics, 277 bands, k·p interpolation between the k-points, spin-polarised): 2.4 min on 16 vCPUs (AMD EPYC).", "r²SCAN+rVV10 single point with independent-particle optics (60 atoms, 72 k-points, 1 k-point for the optics, 71 empty bands, spin-polarised): 2.6 min on 16 vCPUs (AMD EPYC).", "Together these used 2.0 vCPU-hours."]}}